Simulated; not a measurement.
{"formula": "Na3VP3O9N", "space_group": "P2_13", "property": "electric field gradients and quadrupole couplings", "method": {"name": "r²SCAN+U (U = 1 eV on V)", "program": "dft", "known_error": "In our tests on 74 crystals, none a known magnet or with a U, 83 quadrupole couplings lay typically 10% from the measured ones, but small ones can be far off, and in four salts with nearly degenerate d orbitals Fe's Mössbauer splittings were mostly 1.6 to 3 times too large."}, "notes": ["The gradients are for atoms at rest. Vzz is the tensor's principal value of largest size. A coupling is the size of eQVzz/h, for the isotope's tabulated quadrupole moment Q (Stone, IAEA, INDC(NDS)-0833, 2021). A site's number counts its element's sites in the structure's order.", "The gradients are those of the magnetic state, whose order, uneven filling of the orbitals or slight distortion can give a site a gradient or an asymmetry that the structure's symmetry forbids. Where it makes a site's atoms differ, the largest is given. An NQR line leaves out the hyperfine field of that order, which would split it.", "The remaining notes are on the crystal's structure and ground state.", "In our tests on oxides, the gap in r²SCAN with a U missed measured ones by 0.5 eV on average, and was about as often too wide as too narrow.", "r²SCAN+U can choose the wrong magnetic order, or give one to a crystal that really has none."], "caution": "The crystal's structure or ground state is in some doubt; see the notes after the results.", "values": {"sites": {"Na1": {"Vzz_1e21_V_per_m2": -0.011, "asymmetry": 0.0, "Vzz_axis": "along ⟨111⟩", "isotope": "23Na", "quadrupole_coupling_size_MHz": 0.027, "highest_NQR_line_MHz": 0.014}, "Na2": {"Vzz_1e21_V_per_m2": -0.44, "asymmetry": 0.0, "Vzz_axis": "along ⟨111⟩", "isotope": "23Na", "quadrupole_coupling_size_MHz": 1.11, "highest_NQR_line_MHz": 0.556}, "Na3": {"Vzz_1e21_V_per_m2": -0.32, "asymmetry": 0.0, "Vzz_axis": "along ⟨111⟩", "isotope": "23Na", "quadrupole_coupling_size_MHz": 0.8, "highest_NQR_line_MHz": 0.4}, "V": {"Vzz_1e21_V_per_m2": 8.41, "asymmetry": 0.0, "isotope": "51V", "quadrupole_coupling_size_MHz": 10.6, "highest_NQR_line_MHz": 2.27}, "P": {"Vzz_1e21_V_per_m2": 4.19, "asymmetry": 0.73}, "O1": {"Vzz_1e21_V_per_m2": 8.36, "asymmetry": 0.47, "isotope": "17O", "quadrupole_coupling_size_MHz": 5.18, "highest_NQR_line_MHz": 1.49}, "O2": {"Vzz_1e21_V_per_m2": 8.68, "asymmetry": 0.45, "isotope": "17O", "quadrupole_coupling_size_MHz": 5.37, "highest_NQR_line_MHz": 1.55}, "O3": {"Vzz_1e21_V_per_m2": 7.82, "asymmetry": 0.1, "isotope": "17O", "quadrupole_coupling_size_MHz": 4.84, "highest_NQR_line_MHz": 1.45}, "N": {"Vzz_1e21_V_per_m2": -7.75, "asymmetry": 0.0, "isotope": "14N", "quadrupole_coupling_size_MHz": 3.83, "highest_NQR_line_MHz": 2.87}}}, "structure": {"cell": {"a": 9.423}, "sites": [["Na", "4a", 0.0088, 0.0088, 0.0088], ["Na", "4a", 0.392, 0.392, 0.392], ["Na", "4a", 0.8016, 0.8016, 0.8016], ["V", "4a", 0.5798, 0.5798, 0.5798], ["P", "12b", 0.0834, 0.245, 0.3325], ["O", "12b", 0.0002, 0.1113, 0.372], ["O", "12b", 0.0226, 0.8532, 0.2272], ["O", "12b", 0.0485, 0.8317, 0.8087], ["N", "4a", 0.1966, 0.1966, 0.1966]], "relaxed_in": "r²SCAN+U (U = 1 eV on V)", "starting_structure": "a measured one from the Crystallography Open Database"}, "ground_state": {"method": "r²SCAN+U", "program": "dft", "energy_above_hull_meV_per_atom": 0, "magnetic_order": "ferromagnetic", "kind_of_order_is_decided_in_this_method": false}, "notes_on_the_results": {"notes": ["The remaining notes are on the crystal's structure and ground state.", "The magnetic order is undecided, since the lowest states are too close to rank with confidence.", "The gap depends on the order: in r²SCAN+U and on the same k-points, another state, with opposed spins and no net moment, has a gap that is 0.07 eV wider.", "The electrons with a U may settle in several states, and this is the lowest that a search found in this cell."]}, "run_times": {"this_property": ["r²SCAN+U single point with electric field gradients (68 atoms, 54 k-points, spin-polarised): 84 s on 16 vCPUs (AMD EPYC)."]}}